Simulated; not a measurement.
{"formula": "LaYFe2Ge4", "space_group": "Pm", "property": "plasma frequency and Fermi velocity", "method": {"name": "r²SCAN", "program": "The DFT code and BoltzTraP2 26.3.1", "known_error": "In our tests on 28 metals, its plasma frequencies missed the measured ones by 13% in the median and were mostly too high, most of all in the magnets Fe and FeSn, at 1.7 and 2.6 times the measured."}, "notes": ["BoltzTraP2 interpolated the bands from 919 irreducible k-points. The sums over the Fermi surface are at 300 K, without spin–orbit coupling, averaged over magnetic domains. The plasma frequency is Drude's, unscreened. All electrons are taken to have one mean free path λ, which isn't calculated. Correlations that make electrons heavier are left out.", "These are the figures of the magnetic order that is given, and can change much with that order.", "The remaining notes are on the crystal's structure and ground state.", "r²SCAN puts the magnetic metals Cr, Fe and Co too low in energy beside many of their compounds, so one that has been made can seem unstable, most of all where that element is among its competing phases.", "A non-collinear magnetic order, of which none was calculated, may be lower.", "r²SCAN can give a metal moments that are too large, or that the real one lacks, and can choose the wrong order."], "caution": "The crystal's structure or ground state is in some doubt; see the notes after the results.", "structure": {"cell": {"a": 4.418, "b": 4.274, "c": 8.391, "beta": 104.33}, "sites": [["La", "1a", 0, 0, 0], ["Y", "1b", 0.238, 0.5, 0.4232], ["Fe", "1a", 0.7364, 0, 0.5864], ["Fe", "1b", 0.4836, 0.5, 0.8255], ["Ge", "1a", 0.3089, 0, 0.7028], ["Ge", "1a", 0.6671, 0, 0.3044], ["Ge", "1b", 0.5662, 0.5, 0.1185], ["Ge", "1b", 0.9098, 0.5, 0.7026]], "relaxed_in": "r²SCAN", "starting_structure": "a calculated one from the Open Quantum Materials Database"}, "values": {"plasma_frequency_eV": 2.27, "rms_fermi_velocity_1e5_m_per_s": 3.15, "resistivity_times_mean_free_path_1e-16_ohm_m2": 31.6, "lowest_plasma_frequency_eV": 1.97, "highest_plasma_frequency_eV": 2.69, "resistivity_times_mean_free_path_along_best_axis_1e-16_ohm_m2": 22.9, "resistivity_times_mean_free_path_along_worst_axis_1e-16_ohm_m2": 39.5}, "ground_state": {"method": "r²SCAN", "program": "dft", "energy_above_hull_meV_per_atom": 74, "magnetic_order": "antiferromagnetic"}, "notes_on_the_results": {"notes": ["The plasma frequency is 2.69 eV along a, 2.07 along b and 1.97 normal to the ab plane, with a root mean square of 2.27. On their own k-mesh, these sums have 0.38 states per eV and atom at the Fermi level.", "The resistivity times λ is 22.9 × 10⁻¹⁶ Ω m² along a, 38.6 along b and 39.5 normal to the ab plane, with a harmonic mean of 31.6.", "The remaining notes are on the crystal's structure and ground state.", "In its magnetic order, a distortion strains the crystal by up to 0.3% and shifts atoms by up to 0.06 Å, which is averaged out in the structure that is given."]}, "run_times": {"this_property": ["r²SCAN single point with band energies, 6 runs (16 atoms, 288 k-points, spin-polarised): from 1.8 min (bands at 133 k-points) to 4.1 min (bands at 365 k-points) on 16 vCPUs (AMD EPYC), summing to 20 min.", "BoltzTraP2, band interpolation and Boltzmann transport, 3 runs (16 atoms, 14 bands): from 5 s (133 irreducible k-points) to 7 s (919 irreducible k-points) on 4 vCPUs (AMD EPYC), summing to 17 s.", "Together these used 5.3 vCPU-hours."]}}